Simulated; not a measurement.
{"formula": "LiBaNpSe3", "space_group": "Cmcm", "property": "orbital make-up of the electronic states", "method": {"name": "r²SCAN+rVV10, with Löwdin's projections of the states", "program": "our DFT code", "known_error": "In our tests on 61 crystals, our DFT code and VASP agreed within 0.05 eV on a centre and 1 point on a share nine times in ten, but another choice of orbitals often changes a share by 10 to 60% of itself, and typically moves a centre by 0.1 eV, or by 0.3 for an early metal's d and 0.7 for a metal's p."}, "notes": ["Our DFT code projects the states on free atoms' orbitals, made orthogonal by Löwdin's method, and our own script averages over energy, so counts and shares are approximate.", "A shell's centre is the mean energy of the middle 80% of its filled states, over all its element's atoms, and its marks are the means around their 10% and 90% points. Its count includes its share of the bonds, so a formally empty shell has one too.", "Energies are from the valence-band top, and states are counted down to −12 eV, or −17 for Ba 5p, Np 6d and Se 4p. A shell may have gaps between its marks, so its centre is a mean and needn't be a level. Weight in a distant band can pull a mark far out, and the centre too.", "In reality the 5f states of Np are much changed by spin–orbit coupling and by correlation, which are left out, so their figures are only a rough guide.", "The shares of the highest filled and the lowest empty state are means over any states that are degenerate with them. Those within 0.3 eV can differ, since a flatter band nearby can outweigh that state.", "The rest of the states lies in shells that aren't named, such as most elements' outer s, or in no orbital, as between the atoms. Most metals' empty p shells aren't projected on, so their neighbours' counts and shares take in part of that weight.", "The empty d shell of Ba is projected on for the shares, and not for the counts.", "The d shells of Ba and Np are wide enough to take in part of the neighbours' states, so their weight in the filled states can be too high.", "These states are calculated without spin–orbit coupling, which would split Ba 5p and Se 4p, and could mix or swap the make-up of the band edges.", "The remaining notes are on the crystal's structure and ground state.", "A partly filled 5f shell has several states in r²SCAN, and a calculation can end in one that is up to 0.1 eV per atom above the lowest, with another gap and another ranking of the magnetic orders.", "The ground state's moments on neptunium are the spins alone, without the orbital moments that spin–orbit coupling brings. The real moments on neptunium, and their order, may be quite different, or they may vanish.", "r²SCAN puts the filled 5f levels of neptunium too high and the empty ones too low, so the real gap may be much wider than r²SCAN's.", "With spin–orbit coupling a gap in r²SCAN+rVV10 is usually too narrow, so it needn't be nearer the real one than the gap without.", "r²SCAN+rVV10 can choose the wrong magnetic order, or give one to a crystal that really has none."], "caution": "The crystal's structure or ground state is in some doubt; see the notes after the results.", "values": {"filled_shells": {"Ba 5p": {"electrons_per_atom": 6.0, "centre_eV": -13.65, "lower_mark_eV": -14.1, "upper_mark_eV": -12.6}, "Np 6d": {"electrons_per_atom": 2.0, "centre_eV": null, "lower_mark_eV": null, "upper_mark_eV": -2.3}, "Np 5f": {"electrons_per_atom": 4.2, "centre_eV": -0.54, "lower_mark_eV": -1.9, "upper_mark_eV": -0.2}, "Se 4p": {"electrons_per_atom": 4.9, "centre_eV": -2.85, "lower_mark_eV": -4.0, "upper_mark_eV": -1.9}}, "shares_within_0.3_eV_of_the_valence_band_top_percent": {"Np 5f": 82, "Se 4p": 14, "Ba 5d": 2, "Np 6d": 1, "the rest": 1}, "shares_within_0.3_eV_of_the_conduction_band_bottom_percent": {"Np 6d": 48, "Ba 5d": 36, "Np 5f": 6, "Se 4p": 5, "the rest": 6}, "shares_of_the_highest_filled_state_percent": {"Np 5f": 74, "Se 4p": 24, "the rest": 2}, "shares_of_the_lowest_empty_state_percent": {"Np 6d": 51, "Ba 5d": 41, "Se 4p": 2, "the rest": 6}, "other_spins_edge_below_the_valence_band_top_eV": 1.54, "other_spins_edge_above_the_conduction_band_bottom_eV": 0.35, "top_and_bottom_have_opposite_spins": false}, "structure": {"cell": {"a": 4.315, "b": 13.913, "c": 10.956}, "sites": [["Li", "4c", 0, 0.4716, 0.25], ["Ba", "4c", 0, 0.747, 0.25], ["Np", "4a", 0, 0, 0], ["Se", "4c", 0, 0.0709, 0.25], ["Se", "8f", 0, 0.3642, 0.0648]], "relaxed_in": "r²SCAN+rVV10", "starting_structure": "a calculated one from the Open Quantum Materials Database"}, "ground_state": {"method": "r²SCAN+rVV10", "program": "our DFT code", "energy_above_hull_meV_per_atom": 0, "magnetic_order": "ferromagnetic", "kind_of_order_is_decided_in_this_method": false}, "notes_on_the_results": {"notes": ["Part of Np 6d lies far down, among the s bands, which pull its lower mark down to −12.8 eV, and can pull its centre too, which comes out at −4.37 eV, so neither is given as a value.", "The highest energy at which Ba 5p holds most of the states is −13.43 eV, with no empty range between that and the next filled states.", "The remaining notes are on the crystal's structure and ground state.", "The magnetic order is undecided, since the lowest states are too close to rank with confidence.", "The gap depends on the order: in r²SCAN+rVV10 and on the same k-points, another state, with opposed spins and no net moment, has a gap that is 0.18 eV wider."]}, "run_times": {"this_property": ["Our DFT code, r²SCAN+rVV10 single point with density of states, 2 runs (12 atoms, 147 k-points, 980-point k-mesh for the density of states, spin-polarised): 2.4 to 2.7 min each on 16 vCPUs (Intel Xeon).", "Of these, the runs added for the analysis of the shells (methods run: r²SCAN+rVV10) used 43 vCPU-minutes.", "Of these, the runs added for the analysis of the band edges (methods run: r²SCAN+rVV10) used 39 vCPU-minutes.", "A calculation may also rest on runs that weren't added for it."]}}